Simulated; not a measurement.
{"material": "amorphous SiO₂/largely crystalline HfO₂ with an oxide layer of 50% In and 50% Nb, at 10.9×10¹⁴ cations/cm²", "family": "thinner and thicker dipole layers between amorphous silica and largely crystalline hafnia", "design": {"dopant": "Nb", "codopant": "In", "share": 50, "cations": 12}, "added_cations_1e14_per_cm2": {"In": 5.44, "Nb": 5.44}, "method": "Learned potentials made this structure. NEP89 quenched the two films, and PET-MAD relaxed them, and then, with every mass set to 25 u, melted the middle of the stack at 5000 K, held it at 3200 K for 4.5 ps, cooled it to 1400 K in 9 ps and then to 100 K, and relaxed it. r²SCAN at 500 eV (PAW, Γ point, dipole correction) then relaxed it for up to 12 steps, towards 0.12 eV/Å. Atoms tagged 0 stayed where the potentials put them, and those tagged 2 moved as one body. The undoped stacks' and crystalline oxides' values were calculated beforehand in the DFT code, with the same PAW files. A threshold shift is the vacuum step of a blank, which is the same stack with a layer of HfO₂, less this stack's. The blank's layer has as many cations as this one. What HSE06 adds to the blank is taken from a blank with eight. No cell was tested for whether bonds still join the silica to the hafnia.", "check_against_measurements": "At this dose the method failed its check. With La, Al and Y, mean shifts from the blank were 0.37 V off, where predicting no shift gives 0.29, though the three came out in the measured order. From the stack with no layer, which wasn't the check's zero, they were 0.20 V off. The measured values were interpolated or scaled from other doses, and the other elements and quantities are unchecked at this one. No measured shift was compared for In. No measured shift was compared for Nb.", "limits": "There is no silicon channel, gate metal or fixed charge, and the layer was put at the interface by hand. The potentials have no explicit long-range electrostatics. PET-MAD's energies favour large dipoles more than r²SCAN's do, so it probably exaggerates differences between layers. The slab's free faces can set its gap. The melt's height is fixed by an assumed volume for each oxide, which the added thickness mostly repeats.", "note": "This is one small glass. Its step scatters from glass to glass by 0.6 to 1.2 V, depending on the layer, so only the mean of many is a prediction. A state's shares are as the DFT code divides it among the atoms, and another division would give other shares.", "zero_of_the_shifts": "The blank only adds HfO₂ to HfO₂, which should shift nothing, yet its vacuum step lies 0.41 ± 0.05 V from that of the stack with no layer, for an unknown cause. So the zero of these shifts is unsure by about that much, and those from the blank were mostly more negative than the measured ones. This layer's mean shift is negative from the blank and positive from the stack with no layer, so the calculation doesn't show which way it moves a threshold.", "threshold_shift_of_all_cells_V": {"mean": -0.185, "standard_error": 0.071, "cells": 127, "mean_from_the_stack_with_no_layer": 0.226}, "r2SCAN": {"vacuum_step_hafnia_less_silica_eV": -1.57, "slab_gap_eV": 2.937, "highest_filled_state_shares": {"Si": 0.0, "O": 0.95, "Hf": 0.05, "Nb": 0.0, "In": 0.0}, "lowest_empty_state_shares": {"Si": 0.02, "O": 0.46, "Hf": 0.04, "Nb": 0.18, "In": 0.3}, "threshold_shift_V": -0.153, "largest_force_left_eV_per_angstrom": 0.073, "dopants": {"In": {"effective_coordination_number": 4.51, "oxygen_bond_angstrom": 2.141, "share_of_its_oxygens_on_Si": 0.46, "share_of_its_oxygens_on_Hf": 0.42}, "Nb": {"effective_coordination_number": 4.97, "oxygen_bond_angstrom": 1.94, "share_of_its_oxygens_on_Si": 0.16, "share_of_its_oxygens_on_Hf": 0.44}}, "Si_O_Si_bridges": 41, "oxygens_on_one_Si": 14, "O_O_bonds": 0}, "structure_from_the_learned_potentials": {"cell_angstrom": [10.5, 10.5, 31.0], "elements": "Si Si O O Si O O Si O Si Si Si O O O O Si Si O O O O Si O O O O O Si O Si O O O O O Si O Si O Si O O O O O O O O O Si O Si Si Si Si O Si O O O O O Si Si O O O O O O Si O O O O O O Hf O O O O O Hf O O Hf O Hf O O Hf O O O Hf Hf O Hf Hf O O Hf O O O O Hf Hf O Hf Hf Hf O O O O Hf O O O O O O O Hf O Hf Hf O O Hf O O O O Hf Hf Hf O Hf O O Nb Nb O Nb O In O O In Nb O Nb In O O In O O In O O O In O O O O O O O O O O O O Nb", "tags": "100111101110010111010010101001011010100111000111111010001110000100111010112212212112222221111121121222211212222121211112221111112122212121211122111111111111111111111111111111111111", "positions_angstrom": [[8.542, 1.331, 11.647], [10.06, 7.42, 6.408], [2.42, 7.739, 7.547], [3.734, 7.978, 9.833], [1.684, 1.325, 12.186], [0.637, 3.48, 9.526], [6.662, 4.275, 10.73], [6.4, 3.985, 6.955], [1.161, 0.26, 13.267], [4.614, 1.25, 12.15], [3.788, 2.019, 15.969], [7.18, 6.887, 6.102], [9.618, 8.591, 7.46], [5.169, 7.769, 12.066], [2.889, 2.609, 8.471], [0.555, 9.303, 9.64], [0.022, 3.518, 11.007], [7.107, 5.264, 9.529], [6.654, 5.325, 6.012], [4.447, 6.359, 15.264], [2.307, 5.9, 5.751], [6.117, 7.909, 5.371], [5.204, 4.063, 11.405], [0.992, 3.598, 6.945], [4.171, 4.085, 10.142], [8.722, 7.001, 5.542], [8.377, 9.392, 9.38], [6.251, 1.048, 8.519], [8.091, 9.01, 7.825], [9.13, 2.682, 10.952], [3.432, 8.661, 8.397], [1.855, 0.735, 10.702], [0.206, 8.887, 15.934], [0.709, 1.144, 8.392], [7.168, 0.92, 10.922], [4.889, 4.062, 7.524], [9.315, 6.233, 11.265], [2.571, 5.163, 8.225], [4.986, 8.916, 5.996], [9.68, 7.814, 11.212], [1.494, 0.062, 9.293], [9.514, 0.021, 11.411], [0.806, 8.001, 5.504], [0.138, 6.085, 7.169], [6.625, 2.439, 6.374], [5.286, 0.198, 13.177], [4.628, 0.762, 10.61], [10.041, 4.495, 14.572], [0.892, 2.738, 12.136], [8.53, 5.917, 9.889], [5.248, 7.804, 10.46], [2.778, 10.134, 8.39], [9.636, 9.238, 10.417], [1.266, 2.675, 8.28], [3.678, 4.028, 8.591], [6.469, 0.862, 6.894], [4.674, 5.026, 12.576], [9.054, 1.183, 16.064], [8.321, 1.644, 13.211], [7.447, 4.266, 8.154], [7.717, 10.283, 6.838], [4.834, 8.659, 7.603], [3.55, 8.438, 5.31], [6.05, 0.297, 9.958], [1.484, 5.181, 6.999], [7.299, 7.582, 7.588], [10.48, 5.104, 11.379], [5.996, 9.182, 9.975], [5.204, 2.522, 15.231], [5.354, 0.035, 5.969], [5.979, 6.496, 9.722], [2.321, 7.546, 5.932], [7.816, 9.864, 20.061], [4.004, 1.872, 17.582], [3.63, 4.401, 25.639], [6.075, 7.896, 25.687], [5.605, 9.988, 18.794], [6.395, 6.144, 23.875], [7.512, 0.896, 24.155], [3.411, 7.927, 17.262], [3.674, 6.14, 23.678], [8.01, 0.052, 15.451], [5.492, 10.153, 21.299], [8.928, 9.643, 23.678], [7.512, 4.395, 24.161], [8.882, 7.896, 25.636], [3.628, 0.896, 25.63], [2.263, 7.893, 24.156], [6.07, 0.891, 25.68], [10.375, 9.691, 17.914], [2.668, 4.435, 22.094], [8.548, 8.571, 17.594], [9.202, 9.751, 21.542], [9.935, 5.726, 19.732], [8.876, 0.898, 25.631], [8.451, 2.249, 19.835], [8.762, 6.312, 21.46], [10.176, 6.143, 25.264], [7.668, 1.083, 21.977], [2.263, 4.395, 24.161], [4.928, 9.642, 25.258], [6.394, 2.646, 23.872], [1.148, 9.644, 23.877], [3.698, 6.099, 21.421], [0.626, 3.268, 20.77], [6.074, 4.391, 25.69], [10.195, 7.808, 21.584], [8.922, 2.649, 23.678], [4.925, 6.142, 25.266], [2.26, 0.896, 24.159], [3.673, 2.652, 23.68], [6.295, 8.408, 20.234], [7.515, 7.893, 24.16], [1.066, 4.612, 19.086], [1.144, 6.143, 23.869], [2.399, 7.849, 22.001], [0.052, 1.429, 15.502], [7.041, 4.741, 14.773], [9.348, 2.56, 21.626], [8.88, 4.401, 25.636], [3.676, 9.641, 23.674], [1.143, 2.644, 23.869], [2.552, 0.785, 22.006], [2.686, 3.378, 19.312], [2.228, 6.154, 19.948], [2.781, 9.252, 19.839], [6.542, 0.986, 20.184], [4.889, 7.725, 21.56], [10.175, 9.643, 25.266], [1.216, 7.956, 20.245], [0.825, 7.892, 25.686], [0.819, 0.896, 25.688], [4.925, 2.644, 25.265], [5.155, 7.182, 19.049], [0.823, 4.392, 25.687], [4.814, 4.762, 20.318], [3.632, 7.894, 25.629], [3.667, 9.565, 21.627], [10.174, 2.644, 25.263], [1.554, 10.203, 15.104], [0.324, 7.595, 18.305], [2.642, 2.636, 21.263], [6.399, 9.642, 23.867], [8.922, 6.146, 23.678], [4.684, 3.428, 18.985], [7.388, 8.625, 15.896], [3.174, 1.718, 12.665], [4.876, 6.667, 17.302], [8.23, 4.42, 21.93], [1.58, 7.272, 16.368], [8.108, 7.654, 14.584], [6.37, 2.538, 18.635], [3.668, 10.099, 18.007], [8.911, 6.677, 18.141], [8.165, 2.554, 16.2], [8.364, 3.069, 18.098], [4.38, 8.061, 13.892], [2.459, 8.396, 14.65], [6.723, 7.041, 16.931], [0.783, 3.558, 15.901], [0.059, 9.649, 19.893], [5.467, 2.649, 12.237], [4.918, 4.498, 14.507], [5.679, 8.967, 15.363], [7.945, 4.816, 18.204], [4.565, 2.07, 20.459], [6.632, 1.336, 14.227], [2.78, 3.207, 15.497], [4.643, 4.798, 17.566], [10.274, 3.419, 17.899], [7.755, 6.989, 19.729], [9.19, 0.803, 17.648], [9.254, 6.172, 16.401], [7.622, 7.955, 22.012], [1.69, 10.345, 17.385], [8.472, 5.974, 12.635], [1.446, 5.298, 17.11], [10.258, 0.851, 21.924], [3.369, 0.533, 15.496], [8.574, 5.619, 14.49]]}, "structure_after_r2SCAN": {"cell_angstrom": [10.5, 10.5, 31.0], "elements": "Si Si O O Si O O Si O Si Si Si O O O O Si Si O O O O Si O O O O O Si O Si O O O O O Si O Si O Si O O O O O O O O O Si O Si Si Si Si O Si O O O O O Si Si O O O O O O Si O O O O O O Hf O O O O O Hf O O Hf O Hf O O Hf O O O Hf Hf O Hf Hf O O Hf O O O O Hf Hf O Hf Hf Hf O O O O Hf O O O O O O O Hf O Hf Hf O O Hf O O O O Hf Hf Hf O Hf O O Nb Nb O Nb O In O O In Nb O Nb In O O In O O In O O O In O O O O O O O O O O O O Nb", "tags": "100111101110010111010010101001011010100111000111111010001110000100111010112212212112222221111121121222211212222121211112221111112122212121211122111111111111111111111111111111111111", "positions_angstrom": [[8.56, 1.375, 11.575], [10.06, 7.42, 6.408], [2.42, 7.739, 7.547], [3.744, 7.991, 9.834], [1.683, 1.41, 12.129], [0.658, 3.53, 9.496], [6.698, 4.264, 10.713], [6.4, 3.985, 6.955], [1.112, 0.38, 13.201], [4.608, 1.244, 12.115], [3.895, 2.302, 15.883], [7.18, 6.887, 6.102], [9.618, 8.591, 7.46], [5.216, 7.825, 12.048], [2.889, 2.609, 8.471], [0.579, 9.317, 9.639], [0.021, 3.577, 10.96], [7.107, 5.268, 9.512], [6.654, 5.325, 6.012], [4.572, 6.697, 15.132], [2.307, 5.9, 5.751], [6.117, 7.909, 5.371], [5.238, 4.051, 11.381], [0.992, 3.598, 6.945], [4.191, 4.059, 10.132], [8.722, 7.001, 5.542], [8.394, 9.427, 9.365], [6.251, 1.048, 8.519], [8.091, 9.01, 7.825], [9.153, 2.709, 10.86], [3.432, 8.661, 8.397], [1.874, 0.79, 10.667], [0.284, 9.193, 15.848], [0.709, 1.144, 8.392], [7.172, 0.914, 10.907], [4.889, 4.062, 7.524], [9.298, 6.288, 11.203], [2.571, 5.163, 8.225], [4.986, 8.916, 5.996], [9.69, 7.856, 11.181], [1.507, 0.075, 9.283], [9.534, 0.071, 11.372], [0.806, 8.001, 5.504], [0.138, 6.085, 7.169], [6.625, 2.439, 6.374], [5.273, 0.207, 13.192], [4.634, 0.699, 10.605], [10.09, 4.747, 14.484], [0.926, 2.838, 12.084], [8.521, 5.961, 9.83], [5.262, 7.807, 10.444], [2.778, 10.134, 8.39], [9.651, 9.276, 10.395], [1.266, 2.675, 8.28], [3.678, 4.028, 8.591], [6.469, 0.862, 6.894], [4.715, 5.022, 12.529], [9.151, 1.479, 15.905], [8.339, 1.756, 13.122], [7.447, 4.266, 8.154], [7.717, 10.283, 6.838], [4.834, 8.659, 7.603], [3.55, 8.438, 5.31], [6.066, 0.274, 9.94], [1.484, 5.181, 6.999], [7.299, 7.582, 7.588], [10.452, 5.156, 11.338], [6.031, 9.164, 9.922], [5.316, 2.748, 15.143], [5.354, 0.035, 5.969], [5.96, 6.478, 9.71], [2.321, 7.546, 5.932], [7.928, 10.198, 19.907], [4.096, 2.23, 17.494], [3.72, 4.734, 25.486], [6.165, 8.228, 25.534], [5.715, 10.35, 18.648], [6.485, 6.476, 23.722], [7.602, 1.228, 24.002], [3.535, 8.242, 17.131], [3.764, 6.473, 23.526], [8.109, 0.315, 15.35], [5.59, 10.486, 21.148], [9.019, 9.976, 23.525], [7.602, 4.727, 24.008], [8.973, 8.228, 25.483], [3.719, 1.229, 25.477], [2.354, 8.225, 24.004], [6.16, 1.224, 25.527], [10.451, 10.017, 17.818], [2.765, 4.771, 21.945], [8.648, 8.89, 17.478], [9.296, 10.086, 21.404], [10.028, 6.02, 19.589], [8.967, 1.23, 25.478], [8.584, 2.551, 19.68], [8.855, 6.641, 21.303], [10.267, 6.476, 25.111], [7.765, 1.412, 21.825], [2.354, 4.727, 24.008], [5.018, 9.974, 25.106], [6.484, 2.978, 23.72], [1.239, 9.977, 23.724], [3.787, 6.427, 21.276], [0.738, 3.591, 20.634], [6.164, 4.723, 25.538], [10.285, 8.118, 21.445], [9.012, 2.981, 23.526], [5.016, 6.474, 25.114], [2.35, 1.228, 24.006], [3.763, 2.984, 23.527], [6.399, 8.749, 20.081], [7.605, 8.226, 24.007], [1.174, 4.902, 18.98], [1.234, 6.475, 23.717], [2.492, 8.184, 21.858], [0.163, 1.727, 15.375], [7.091, 5.027, 14.8], [9.451, 2.89, 21.477], [8.971, 4.734, 25.484], [3.766, 9.974, 23.521], [1.233, 2.976, 23.716], [2.667, 1.114, 21.848], [2.817, 3.71, 19.19], [2.311, 6.472, 19.819], [2.886, 9.566, 19.697], [6.634, 1.315, 20.03], [4.977, 8.055, 21.383], [10.266, 9.975, 25.113], [1.314, 8.281, 20.116], [0.915, 8.224, 25.534], [0.91, 1.228, 25.535], [5.016, 2.976, 25.112], [5.297, 7.543, 18.864], [0.914, 4.724, 25.534], [4.916, 5.126, 20.161], [3.723, 8.227, 25.476], [3.771, 9.889, 21.48], [10.264, 2.977, 25.11], [1.638, 10.468, 15.04], [0.435, 7.92, 18.195], [2.791, 2.964, 21.138], [6.49, 9.975, 23.714], [9.013, 6.478, 23.525], [4.8, 3.776, 18.832], [7.566, 8.881, 15.792], [3.185, 1.745, 12.626], [5.046, 7.014, 17.118], [8.328, 4.747, 21.776], [1.687, 7.567, 16.287], [8.185, 7.905, 14.417], [6.485, 2.877, 18.482], [3.775, 10.364, 17.854], [9.0, 6.955, 18.004], [8.26, 2.845, 16.039], [8.482, 3.346, 17.937], [4.524, 8.488, 13.835], [2.571, 8.703, 14.574], [6.951, 7.264, 16.837], [0.902, 3.867, 15.783], [0.168, 9.983, 19.786], [5.503, 2.611, 12.19], [4.985, 4.786, 14.499], [5.792, 9.19, 15.462], [8.082, 5.104, 18.056], [4.717, 2.448, 20.351], [6.643, 1.515, 14.128], [2.918, 3.506, 15.367], [4.792, 5.147, 17.413], [10.399, 3.71, 17.76], [7.858, 7.312, 19.583], [9.286, 1.139, 17.502], [9.419, 6.512, 16.262], [7.713, 8.286, 21.857], [1.766, 10.657, 17.298], [8.418, 6.066, 12.549], [1.568, 5.588, 16.995], [10.347, 1.186, 21.8], [3.477, 0.799, 15.464], [8.619, 5.871, 14.418]]}, "run_times": ["melt and quench of 2 cells with the learned potential PET-MAD, 64 runs (180 atoms): 2,372 to 5,645 s each on 4 vCPUs (AMD EPYC, Intel Xeon).", "r²SCAN relaxation, 128 runs (180 atoms): 135 to 1,018 s each on 16 vCPUs (AMD EPYC, Intel Xeon).", "HSE06 single point, 4 runs (180 atoms): 771 to 895 s each on 16 vCPUs (AMD EPYC)."]}